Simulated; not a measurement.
{"formula": "WRu3", "space_group": "P-6m2", "property": "a calculation that gave no result", "of": {"calculation": "a search for hops in a learned potential", "settings": {"ion": "Ru", "by": "vacancy"}}, "method": {"name": "a search for hops in a learned potential, for the crystal as relaxed in r²SCAN", "program": "UPET 0.3.1, and the DFT code"}, "caution": "The crystal's structure or ground state is in some doubt; see the notes after the results.", "structure": {"cell": {"a": 2.737, "c": 8.707}, "sites": [["W", "1a", 0, 0, 0], ["Ru", "1b", 0, 0, 0.5], ["Ru", "2h", "1/3", "2/3", 0.2563]], "relaxed_in": "r²SCAN", "starting_structure": "an ordered model of a disordered alloy, made by putting other elements into a structure from the Materials Project or the Crystallography Open Database and relaxing it with the learned potential PET-OMat"}, "ground_state": {"method": "r²SCAN", "program": "dft", "energy_above_hull_meV_per_atom": 131, "magnetic_order": "none"}, "notes_on_the_results": {"notes": ["No barrier is given for Ru by vacancies, since the search in the learned potential failed to reach the saddle of a hop that may decide the barrier, and a second search, in PET-OMat, gave no sound path either. So DFT had no sound path to calculate. The search ran in the learned potential PET-MAD, in a supercell of 48 atoms that repeats every 8.7 Å, with the crystal's lattice held. The vacancy and its saddles were then relaxed again in a cell of 288 atoms (16.4 Å), whose energies are given. The vacancy is lowest at Ru1. It is 0.22 eV higher at Ru2. Energies are counted from the vacancy's lowest form. The vacancy's lowest hops are one from Ru1 to Ru1, of 2.74 Å along a, with its saddle at 1.74 eV; one from Ru2 to Ru2, of 2.74 Å along a, at 1.83 eV; one from Ru1 to Ru2, of 2.65 Å, at 2.07 eV. Of 7 candidate hops, 3 were followed to a saddle. As the potential relaxes them, without DFT, the hops that it followed to a saddle cross the crystal in the ab plane at 1.74 eV, which is at best an upper limit. That figure doesn't count as a value. Halfway along, and roughly relaxed by the potential in the smaller cell, one hop whose saddle wasn't reached lies at −0.48 eV (under the lowest form that was found). The search broke down there, so that is no result. Its band had its highest image at 9.77 eV when given up, which is no result either. The search was then repeated with PET-OMat as the potential. As the potential relaxes them, without DFT, the hops that it followed to a saddle cross the crystal in the ab plane at 1.93 eV, which is at best an upper limit. That figure doesn't count as a value. Halfway along, and roughly relaxed by the potential in the smaller cell, one hop whose saddle wasn't reached lies at −0.31 eV (under the lowest form that was found). The search broke down there, so that is no result. Its band had its highest image at 11.09 eV when given up, which is no result either. Every barrier, place, length and energy here, but the perfect crystal's, comes from structures that the learned potential relaxed and DFT didn't. Fixed settings of the search for hops, unless a run says otherwise: BFGS relaxes the defect's forms to 0.015 eV/Å or for 150 steps, whichever comes first. A band starts with 5 to 9 images between its ends, and has springs of 1 eV/Å² and the improved tangent. FIRE moves it to 0.3 eV/Å or for 25 steps, and then, with its top image climbing and looser limits for the others, to 0.04 eV/Å or for 80 steps. A band that passes a resting place is split there. A top image that hasn't settled is then moved on its own, by BFGS. A hop is given up if its ends relax to other places, if over 0.12 eV/Å is left on its top image, or if an atom jumps over 2.2 Å between images. In a larger cell BFGS relaxes each form and saddle to 0.01 eV/Å or for 110 steps, with a saddle kept from moving along its band. Any band still running 120 minutes into the search is stopped, and so is any relaxation at 180 minutes. Within one search, any second potential only recalculates the energies, with no atom moved, and its figures aren't given here.", "The remaining notes are on the crystal's structure and ground state.", "The crystal lies 131 meV per atom above another structure of this formula, one from the Materials Project in space group P6_3/mmc."]}, "run_times": {"this_calculation": ["The learned potential PET-MAD, relaxations and nudged elastic bands for a vacancy's hops (47 atoms, at least 3 paths, minima and saddles relaxed again with 287 atoms): 6.0 min on 16 vCPUs (AMD EPYC).", "The learned potential PET-OMat, relaxations and nudged elastic bands for a vacancy's hops (47 atoms, at least 3 paths, minima and saddles relaxed again with 287 atoms): 4.5 min on 16 vCPUs (Intel Xeon).", "Together these used 2.8 vCPU-hours."]}}